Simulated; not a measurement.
{"material": "amorphous SiO₂/largely crystalline HfO₂ with an oxide layer of 75% Li and 25% Ta", "family": "dipole layers between amorphous silica and largely crystalline hafnia", "design": {"dopant": "Ta", "codopant": "Li", "share": 75}, "added_cations_1e14_per_cm2": {"Li": 5.44, "Ta": 1.81}, "method": "Learned potentials made this structure. NEP89 quenched the two films, and PET-MAD relaxed them, and then, with every mass set to 25 u, melted the middle of the stack at 5000 K, held it at 3200 K for 4.5 ps, cooled it to 1400 K in 9 ps and then to 100 K, and relaxed it. r²SCAN at 500 eV (PAW, Γ point, dipole correction) then relaxed it for up to 12 steps, towards 0.12 eV/Å. Atoms tagged 0 stayed where the potentials put them, and those tagged 2 moved as one body. The undoped stacks' and crystalline oxides' values were calculated beforehand in the DFT code, with the same PAW files. A threshold shift is the vacuum step of a blank, which is the same stack with a layer of HfO₂, less this stack's.", "check_against_measurements": "This method missed its check: for six elements, differences between mean shifts were 0.32 V off, where 0.25 was allowed and predicting no change gives 0.44. That supports a large change's direction, and not its size. The other quantities are unchecked. No measured shift was compared for Li.", "limits": "There is no silicon channel, gate metal or fixed charge, and the layer was put at the interface by hand. The potentials have no explicit long-range electrostatics. PET-MAD's energies favour large dipoles more than r²SCAN's do, so it probably exaggerates differences between layers. The slab's free faces can set its gap. The melt's height is fixed by an assumed volume for each oxide, which the added thickness mostly repeats.", "note": "This is one small glass. Its step scatters from glass to glass by 0.6 to 1.2 V, depending on the layer, so only the mean of many is a prediction. A state's shares are as the DFT code divides it among the atoms, and another division would give other shares.", "zero_of_the_shifts": "The blank only adds HfO₂ to HfO₂, which should shift nothing, yet its vacuum step lies 0.26 ± 0.05 V from that of the stack with no layer, for an unknown cause. So the zero of these shifts is unsure by about that much, and those from the blank were mostly more negative than the measured ones.", "threshold_shift_of_all_cells_V": {"mean": -0.899, "standard_error": 0.077, "cells": 127, "mean_from_the_stack_with_no_layer": -0.644}, "r2SCAN": {"vacuum_step_hafnia_less_silica_eV": -0.569, "slab_gap_eV": 4.271, "highest_filled_state_shares": {"O": 0.95, "Si": 0.0, "Hf": 0.05, "Li": 0.0, "Ta": 0.0}, "lowest_empty_state_shares": {"O": 0.37, "Si": 0.01, "Hf": 0.5, "Li": 0.01, "Ta": 0.12}, "threshold_shift_V": -1.261, "largest_force_left_eV_per_angstrom": 1.062, "dopants": {"Li": {"effective_coordination_number": 3.14, "oxygen_bond_angstrom": 1.965, "share_of_its_oxygens_on_Si": 0.4, "share_of_its_oxygens_on_Hf": 0.75}, "Ta": {"effective_coordination_number": 4.61, "oxygen_bond_angstrom": 1.903, "share_of_its_oxygens_on_Si": 0.4, "share_of_its_oxygens_on_Hf": 0.6}}, "Si_O_Si_bridges": 43, "oxygens_on_one_Si": 11, "O_O_bonds": 0}, "structure_from_the_learned_potentials": {"cell_angstrom": [10.5, 10.5, 28.0], "elements": "O O Si O O Si O O O O Si Si O Si O O Si Si Si O Si O O O Si Si O O O O Si Si O O O O Si O O O O O Si O Si Si O Si O O O O Si O O O O O O O O Si O Si Si Si O O Si O O O O O Hf O O O O O O Hf Hf Hf Hf O Hf Hf O O O O O O O Hf O Hf O O O O O O Hf O Hf Hf O O Hf O Hf O O O O O Hf Hf Hf O O Hf O O O Hf O O O Hf Hf O O Hf O O O O Hf Hf O O O O O Li Li Li O O Li Li O Li O Ta O Ta", "tags": "1001110011011110011100101001010001101000000101000011000101100111111101012112212121111221111122222121122112221122212211111111222211122122121122221111111111111111", "positions_angstrom": [[8.47, 5.645, 11.247], [4.109, 6.675, 7.366], [1.584, 4.051, 7.889], [1.561, 7.596, 10.579], [6.063, 6.784, 10.89], [2.924, 3.54, 10.52], [2.352, 7.379, 5.612], [8.678, 5.124, 7.506], [3.26, 1.993, 10.081], [8.81, 3.527, 9.601], [1.629, 8.667, 6.333], [7.201, 6.388, 11.974], [1.149, 1.181, 13.251], [2.502, 8.214, 9.435], [5.65, 9.789, 12.041], [1.655, 8.47, 7.959], [7.398, 9.168, 8.422], [0.752, 7.693, 14.754], [6.604, 0.065, 10.916], [4.002, 7.202, 12.601], [3.836, 0.393, 6.191], [2.869, 3.189, 7.421], [1.194, 7.305, 13.24], [0.127, 3.354, 7.725], [6.843, 4.95, 14.443], [7.943, 5.652, 6.142], [7.91, 9.407, 5.322], [7.816, 7.65, 12.793], [6.96, 10.434, 7.502], [3.849, 7.133, 9.736], [5.672, 6.67, 7.785], [6.789, 10.482, 5.881], [5.194, 10.15, 5.641], [3.192, 9.697, 9.802], [9.692, 8.074, 14.508], [5.534, 3.272, 6.547], [8.209, 7.474, 14.408], [0.074, 8.82, 5.845], [6.182, 8.06, 8.481], [6.534, 6.389, 6.454], [7.602, 4.289, 5.27], [2.514, 9.981, 5.939], [3.943, 3.288, 6.191], [5.468, 0.662, 9.917], [9.007, 8.393, 6.048], [5.206, 0.187, 13.382], [3.984, 0.674, 7.796], [2.973, 6.073, 6.36], [8.116, 2.613, 7.172], [3.692, 1.853, 5.437], [2.44, 3.831, 12.016], [1.852, 4.212, 9.491], [9.042, 3.619, 8.02], [3.614, 4.779, 5.537], [7.008, 1.477, 5.236], [1.32, 9.09, 15.413], [8.846, 6.849, 5.495], [3.03, 5.306, 14.087], [9.994, 3.525, 11.955], [8.65, 8.45, 7.646], [5.913, 5.393, 8.754], [3.934, 0.636, 9.408], [7.524, 1.02, 11.776], [8.674, 4.021, 11.12], [7.156, 2.266, 12.966], [4.969, 5.924, 10.031], [6.321, 5.514, 12.998], [7.368, 3.432, 11.821], [7.038, 2.917, 6.006], [7.574, 9.624, 9.97], [1.665, 5.462, 7.111], [4.236, 4.604, 10.562], [0.428, 5.964, 22.757], [5.509, 1.782, 13.032], [2.211, 4.342, 15.554], [8.068, 7.706, 20.748], [5.348, 0.71, 20.943], [1.1, 3.952, 17.391], [8.112, 2.454, 22.703], [3.951, 9.462, 19.142], [0.422, 2.464, 22.762], [2.213, 0.572, 14.977], [3.007, 7.682, 18.561], [10.489, 5.873, 17.463], [5.144, 5.729, 17.38], [0.421, 9.467, 22.763], [6.82, 4.205, 22.33], [8.142, 7.796, 18.653], [1.608, 9.163, 18.17], [0.978, 6.338, 15.676], [9.641, 7.762, 17.221], [6.932, 6.166, 18.22], [8.068, 4.203, 20.745], [8.112, 9.45, 22.709], [5.347, 4.21, 20.94], [1.57, 7.716, 22.334], [0.097, 0.712, 20.946], [2.625, 0.441, 18.695], [2.818, 7.721, 20.747], [3.835, 2.178, 18.909], [8.611, 0.216, 16.726], [8.068, 0.702, 20.75], [5.347, 7.713, 20.942], [9.014, 2.53, 18.882], [2.532, 6.134, 12.321], [0.095, 7.715, 20.947], [4.232, 2.461, 21.229], [6.818, 7.706, 22.333], [6.188, 10.375, 14.596], [9.061, 4.301, 17.021], [1.568, 0.715, 22.337], [8.117, 5.95, 22.703], [9.483, 2.459, 21.232], [5.978, 1.022, 16.996], [5.671, 2.458, 22.757], [2.863, 9.466, 22.708], [6.073, 3.699, 17.823], [3.073, 2.56, 15.084], [7.832, 4.261, 18.61], [10.454, 9.78, 17.259], [10.244, 2.53, 17.182], [9.324, 9.492, 19.053], [4.003, 7.283, 16.874], [4.545, 2.41, 17.101], [2.819, 4.213, 20.744], [2.868, 5.965, 22.698], [2.866, 2.468, 22.706], [9.485, 5.959, 21.231], [3.667, 4.321, 16.961], [7.279, 8.257, 15.429], [4.149, 6.018, 19.15], [9.481, 9.462, 21.235], [6.817, 0.705, 22.335], [6.727, 8.996, 17.929], [5.675, 5.959, 22.754], [4.235, 5.962, 21.226], [9.243, 5.916, 19.12], [0.097, 4.21, 20.946], [0.355, 1.07, 15.829], [3.224, 0.707, 16.776], [1.573, 4.212, 22.332], [4.231, 9.462, 21.233], [5.67, 9.458, 22.761], [2.818, 0.719, 20.751], [8.219, 5.845, 14.676], [8.637, 1.795, 13.738], [5.731, 5.481, 15.457], [2.545, 4.614, 18.87], [0.169, 7.987, 11.743], [8.215, 0.678, 18.916], [0.369, 3.577, 14.864], [1.516, 6.324, 18.537], [4.489, 6.621, 14.394], [4.74, 8.282, 11.394], [6.92, 3.36, 14.325], [3.824, 3.106, 13.324], [0.691, 1.056, 18.276], [6.921, 10.028, 16.358], [3.67, 10.455, 13.741], [10.348, 2.45, 13.485]]}, "structure_after_r2SCAN": {"cell_angstrom": [10.5, 10.5, 28.0], "elements": "O O Si O O Si O O O O Si Si O Si O O Si Si Si O Si O O O Si Si O O O O Si Si O O O O Si O O O O O Si O Si Si O Si O O O O Si O O O O O O O O Si O Si Si Si O O Si O O O O O Hf O O O O O O Hf Hf Hf Hf O Hf Hf O O O O O O O Hf O Hf O O O O O O Hf O Hf Hf O O Hf O Hf O O O O O Hf Hf Hf O O Hf O O O Hf O O O Hf Hf O O Hf O O O O Hf Hf O O O O O Li Li Li O O Li Li O Li O Ta O Ta", "tags": "1001110011011110011100101001010001101000000101000011000101100111111101012112212121111221111122222121122112221122212211111111222211122122121122221111111111111111", "positions_angstrom": [[8.298, 5.297, 11.483], [4.109, 6.675, 7.366], [1.584, 4.051, 7.889], [1.503, 7.676, 10.617], [5.927, 6.562, 10.998], [2.911, 3.456, 10.487], [2.352, 7.379, 5.612], [8.678, 5.124, 7.506], [3.173, 1.891, 10.075], [8.735, 3.51, 9.583], [1.629, 8.667, 6.333], [6.994, 6.061, 12.107], [0.944, 0.696, 13.151], [2.461, 8.176, 9.455], [5.437, 9.532, 11.999], [1.655, 8.47, 7.959], [7.398, 9.168, 8.422], [0.398, 7.415, 14.889], [6.47, -0.153, 10.96], [3.784, 6.907, 12.754], [3.836, 0.393, 6.191], [2.869, 3.189, 7.421], [0.958, 7.182, 13.39], [0.127, 3.354, 7.725], [6.526, 4.604, 14.532], [7.943, 5.652, 6.142], [7.91, 9.407, 5.322], [7.504, 7.332, 12.97], [6.96, 10.434, 7.502], [3.779, 7.032, 9.752], [5.672, 6.67, 7.785], [6.789, 10.482, 5.881], [5.194, 10.15, 5.641], [3.176, 9.645, 9.772], [9.326, 7.788, 14.727], [5.534, 3.272, 6.547], [7.868, 7.13, 14.564], [0.074, 8.82, 5.845], [6.182, 8.06, 8.481], [6.534, 6.389, 6.454], [7.602, 4.289, 5.27], [2.514, 9.981, 5.939], [3.943, 3.288, 6.191], [5.423, 0.582, 9.962], [9.007, 8.393, 6.048], [5.036, -0.129, 13.396], [3.984, 0.674, 7.796], [2.973, 6.073, 6.36], [8.116, 2.613, 7.172], [3.692, 1.853, 5.437], [2.474, 3.733, 12.01], [1.817, 4.166, 9.5], [9.042, 3.619, 8.02], [3.614, 4.779, 5.537], [7.008, 1.477, 5.236], [0.933, 8.829, 15.575], [8.846, 6.849, 5.495], [2.723, 5.117, 14.335], [9.77, 2.979, 11.916], [8.65, 8.45, 7.646], [5.913, 5.393, 8.754], [3.905, 0.572, 9.407], [7.384, 0.67, 11.952], [8.496, 3.688, 11.18], [6.948, 1.97, 13.035], [4.889, 5.806, 10.004], [6.066, 5.164, 13.071], [7.151, 3.066, 11.804], [7.038, 2.917, 6.006], [7.536, 9.552, 9.986], [1.665, 5.462, 7.111], [4.257, 4.4, 10.396], [-0.034, 5.451, 22.84], [5.278, 1.471, 13.047], [1.859, 3.889, 15.564], [7.606, 7.192, 20.831], [4.886, 0.197, 21.026], [0.6, 3.479, 17.251], [7.651, 1.94, 22.786], [3.521, 8.954, 19.204], [-0.039, 1.951, 22.845], [1.925, 0.212, 14.969], [2.576, 7.151, 18.65], [10.057, 5.353, 17.479], [4.717, 5.225, 17.452], [-0.041, 8.954, 22.846], [6.359, 3.691, 22.413], [7.644, 7.288, 18.734], [1.161, 8.636, 18.353], [0.566, 6.056, 15.793], [9.146, 7.253, 17.341], [6.46, 5.69, 18.365], [7.606, 3.689, 20.828], [7.651, 8.937, 22.792], [4.886, 3.696, 21.023], [1.108, 7.202, 22.417], [-0.364, 0.199, 21.029], [2.228, -0.063, 18.754], [2.356, 7.208, 20.83], [3.423, 1.66, 18.99], [8.394, -0.084, 16.756], [7.606, 0.188, 20.833], [4.886, 7.2, 21.025], [8.584, 2.023, 18.985], [2.296, 5.867, 12.585], [-0.366, 7.201, 21.03], [3.77, 1.947, 21.312], [6.357, 7.192, 22.416], [6.127, 10.047, 14.53], [8.59, 3.77, 17.076], [1.106, 0.201, 22.42], [7.656, 5.436, 22.786], [9.022, 1.946, 21.314], [5.619, 0.619, 16.934], [5.21, 1.945, 22.84], [2.402, 8.953, 22.79], [5.656, 3.214, 17.9], [2.884, 2.17, 15.098], [7.418, 3.754, 18.701], [10.007, 9.164, 17.469], [9.735, 1.99, 17.182], [8.902, 8.985, 19.17], [3.592, 6.8, 16.962], [4.124, 1.949, 17.168], [2.357, 3.7, 20.827], [2.407, 5.452, 22.781], [2.404, 1.955, 22.789], [9.024, 5.446, 21.314], [3.231, 3.832, 17.1], [6.863, 7.848, 15.578], [3.714, 5.514, 19.233], [9.02, 8.948, 21.318], [6.355, 0.192, 22.417], [6.479, 8.728, 17.991], [5.213, 5.445, 22.837], [3.774, 5.448, 21.308], [8.814, 5.392, 19.174], [-0.364, 3.696, 21.029], [0.117, 1.155, 15.532], [2.817, 0.273, 16.84], [1.111, 3.699, 22.415], [3.769, 8.949, 21.316], [5.209, 8.945, 22.844], [2.357, 0.206, 20.834], [7.885, 5.506, 14.846], [8.397, 1.542, 13.874], [5.382, 5.068, 15.554], [2.145, 4.123, 18.94], [0.615, 8.431, 11.978], [7.737, 0.161, 19.02], [0.294, 3.507, 14.422], [1.077, 5.788, 18.578], [4.167, 6.399, 14.669], [4.569, 7.958, 11.531], [6.623, 3.024, 14.376], [3.724, 2.686, 13.325], [0.288, 0.519, 18.146], [6.671, 9.708, 16.362], [3.524, 10.108, 13.877], [10.15, 2.014, 13.542]]}, "run_times": ["melt and quench of 2 cells with the learned potential PET-MAD, 64 runs (160 atoms): 2,686 to 5,239 s each on 4 vCPUs (AMD EPYC, Intel Xeon).", "r²SCAN relaxation, 127 runs (160 atoms): 99 to 911 s each on 16 vCPUs (AMD EPYC, Intel Xeon).", "HSE06 single point, 3 runs (160 atoms): 622 to 738 s each on 16 vCPUs (Intel Xeon)."]}